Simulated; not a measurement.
{"formula": "MnNbF6", "space_group": "P-1", "property": "surface energy and band edges", "of": {"face": "(1 1 0)", "termination": "F, with 2 F at 1.42 Å beneath it as cut"}, "method": {"name": "r²SCAN+U (U = 1.7 eV on Mn) on a slab, with HSE06 for the band edges that are marked so", "program": "dft", "known_error": "Magnets with a gap are untested, and on ten faces of other crystals ionisation energies were on average 0.8 eV too low in r²SCAN and 0.4 eV off in HSE06, and up to 1.7 and 1.1 too low. No slab in those tests had a U."}, "notes": ["The slab was started in the crystal's magnetic order, and no other was tried at the face.", "The band edges are the crystal's own, and leave out the face's states in the gap.", "The moments are sizes, for each element's outermost atoms, however deep those lie. Each is within a sphere whose radius is about 0.4 of its atom's shortest bond, so a change in that bond at the face changes the value by that alone.", "The cut parts a slightly buckled plane of atoms, and a face that ends in the whole plane can have very different values.", "The cut breaks 6.6 Mn–F (2.14 Å) bonds per nm², for the two new faces together.", "With a U, the d or f electrons at a face may have several states, and no other was sought.", "The slab is bare and stoichiometric. A learned potential (PET-OMat) chose its cut and starting positions, from which r²SCAN+U relaxed it, with its middle held. A reconstruction may have been missed.", "The remaining notes are on the crystal's structure and ground state.", "r²SCAN+U can choose the wrong magnetic order, or give one to a crystal that really has none."], "caution": "The crystal's structure or ground state is in some doubt; see the notes after the results.", "values": {"surface_energy_J_per_m2": 0.25, "ionisation_energy_eV": 5.12, "electron_affinity_eV": 4.32, "ionisation_energy_hse06_eV": 6.22, "electron_affinity_hse06_eV": 3.88, "gap_at_face_eV": 0.61, "filled_surface_states_above_valence_top_eV": 0.19, "tensile_surface_stress_averaged_over_directions_N_per_m": -0.1, "outer_atoms_move_out_from_slab_middle_A": {"F": 0.06}, "moment_within_spheres_of_topmost_atoms_μB": {"Mn": 4.16, "Nb": 0.42}, "their_moment_within_spheres_in_the_crystal_μB": {"Mn": 4.25, "Nb": 0.48}}, "structure": {"cell": {"a": 5.231, "b": 5.313, "c": 5.599, "alpha": 64.14, "beta": 64.56, "gamma": 62.1}, "sites": [["Mn", "1a", 0, 0, 0], ["Nb", "1h", 0.5, 0.5, 0.5], ["F", "2i", 0.1546, 0.3672, 0.7414], ["F", "2i", 0.2592, 0.8629, 0.2631], ["F", "2i", 0.3635, 0.7398, 0.7521]], "relaxed_in": "r²SCAN+U (U = 1.7 eV on Mn)", "starting_structure": "a measured one from the Crystallography Open Database", "slab": {"atoms": 48, "thickness_A": 23.4, "surface_cell": {"a": 5.44, "b": 5.6, "gamma": 89.3}}}, "ground_state": {"method": "r²SCAN+U", "program": "dft", "energy_above_hull_meV_per_atom": 0, "magnetic_order": "antiferromagnetic", "kind_of_order_is_decided_in_this_method": false}, "notes_on_the_results": {"notes": ["The remaining notes are on the crystal's structure and ground state.", "The crystal's relaxation began in space group R-3 with 8 atoms in the primitive cell, and didn't keep that symmetry.", "The magnetic order is undecided, since the lowest states are too close to rank with confidence.", "The gap depends on the order: in r²SCAN+U and on the same k-points, another state, with a net moment of 4.0 μB per formula unit, has a gap that is 0.12 eV narrower.", "The crystal has moments on Nb, which has no U, and in our tests on such compounds the gap in r²SCAN+U was typically a third of HSE06's."]}, "run_times": {"this_property": ["The learned potential PET-OMat, first guess at the structure, which DFT may not use (16 atoms): 12 s on 4 vCPUs (AMD EPYC).", "The learned potential PET-OMat, screening and relaxations of candidate slabs, 4 runs: from 2.4 min (at most 96 atoms, 1 face) to 10 min (at most 96 atoms, 12 faces) on 16 vCPUs, summing to 19 min.", "r²SCAN+U relaxation in a fixed cell, 6 runs (spin-polarised, cell with vacuum): from 48 s (32 atoms, 20 k-points, 7 steps) to 4.5 min (80 atoms, 9 k-points, 5 steps) on 16 vCPUs, summing to 14 min.", "r²SCAN+U single point, 12 runs (spin-polarised): from 9 s (16 atoms, 144 k-points) to 3.6 min (48 atoms, 36 k-points, cell with vacuum) on 16 vCPUs, summing to 15 min.", "r²SCAN+U single point with band energies, 4 runs (spin-polarised): from 9 s (16 atoms, 90 k-points, bands at 1 k-point) to 5.5 min (80 atoms, 16 k-points, bands at 20 k-points, cell with vacuum) on 16 vCPUs, summing to 13 min.", "r²SCAN+U single point with band energies (16 atoms, 32 k-points, bands at 1 k-point, spin-polarised): 19 s on 4 vCPUs (Intel Xeon).", "HSE06 single point with band energies (16 atoms, 32 k-points, bands at 1 k-point, spin-polarised): 41 s on 16 vCPUs (Intel Xeon).", "HSE06 single point, 3 runs (9 k-points, spin-polarised, cell with vacuum): from 2.9 min (32 atoms) to 9.0 min (48 atoms) on 16 vCPUs, summing to 16 min.", "Together these used 21 vCPU-hours.", "These runs were for 3 cuts of its faces together."]}}